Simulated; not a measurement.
{"formula": "Ba2ZrH8", "space_group": "Pnma", "property": "refractive index and optical absorption", "method": {"name": "r²SCAN by independent particles, moved to HSE06's gap, without excitons, local fields, phonons or spin–orbit coupling", "program": "dft", "known_error": "In our tests on 54 crystals with direct gaps over 1.2 eV, it missed the refractive index measured below the gap by 3% on average, while Abbe numbers were about a quarter too high, and absorption near the edge was often only half the measured."}, "notes": ["The onsets share the error of HSE06's gap. In our tests on 150 semiconductors to which it gave 1 to 4 eV, HSE06 missed the measured gap by 0.3 eV on average, and was up to about 1 eV too narrow in ionic ones.", "Coordinates of k are in the reciprocal axes of the conventional cell.", "The remaining notes are on the crystal's structure and ground state.", "The gap in r²SCAN is typically 20 to 30% too narrow, by our tests."], "structure": {"cell": {"a": 9.125, "b": 5.689, "c": 11.582}, "sites": [["Ba", "4c", 0.0584, 0.25, 0.1702], ["Ba", "4c", 0.1466, 0.25, 0.5523], ["Zr", "4c", 0.2545, 0.25, 0.8566], ["H", "4c", 0.3365, 0.25, 0.0167], ["H", "4c", 0.3772, 0.25, 0.708], ["H", "8d", 0.0864, 0.513, 0.3696], ["H", "8d", 0.1409, 0.0225, 0.9544], ["H", "8d", 0.1854, 0.5004, 0.7493]], "relaxed_in": "r²SCAN", "starting_structure": "a guess, made by putting other elements into another crystal's structure, and relaxing or resizing it with learned potentials"}, "values": {"refractive_index_at_long_wavelengths": 2.02, "electronic_permittivity": 4.08, "refractive_index_at_589_nm": 2.09, "refractive_index_at_589_nm_by_polarisation": {"along a": 2.1, "along b": 2.07, "along c": 2.11}, "birefringence_at_long_wavelengths": 0.032, "birefringence_at_589_nm": 0.038, "abbe_number": 19, "onset_of_direct_absorption_at_1_per_μm_eV": 4.02, "onset_above_band_gap_eV": 0.18, "onset_of_direct_absorption_at_10_per_μm_eV": 4.15, "direct_absorption_at_589_nm_per_μm": 0, "efficiency_of_an_ideal_solar_cell_0.5_μm_thick_by_direct_absorption_percent": 0.0}, "ground_state": {"method": "r²SCAN", "program": "dft", "energy_above_hull_meV_per_atom": 0, "magnetic_order": "none"}, "notes_on_the_results": {"notes": ["Every transition is moved up by 0.69 eV, which makes the least direct gap 4.02 eV, as in HSE06. The band gap in HSE06 is 3.84 eV, and without phonons nothing is absorbed between the two.", "The transition across r²SCAN's least direct gap, at the zone-boundary point k = (0, 0.5, 0.5), is weak: its Kane energy 2|p|²/m is 0.79 eV, as a mean over polarisations (2.4 along a, 0.00 along b and 0.00 along c). Several states lie at each end, and the Kane energy is summed over those at one end. The first transition at that point whose mean Kane energy is 1 eV or more lies 1.13 eV higher.", "Some polarisation reaches 1 per μm at 4.02 eV, and at 4.22 eV all of them do, a spread of 0.20 eV. By axis, it is first reached at 4.02 eV along a, 4.14 eV along b and 4.22 eV along c.", "Up to 11 eV, the mean ε₂, smoothed by 0.1 eV, has peaks of 2.7 at 4.4 eV and 5.0 at 6.9 eV."]}, "run_times": {"this_property": ["HSE06 single point with band energies (44 atoms, 8 k-points, bands at 6 k-points): 18 s on 16 vCPUs (AMD EPYC).", "r²SCAN single point with independent-particle optics (44 atoms, 45 k-points, 269 bands, k·p interpolation between the k-points): 27 s on 16 vCPUs (AMD EPYC).", "r²SCAN single point with independent-particle optics (44 atoms, 45 k-points, 1 k-point for the optics, 128 empty bands): 23 s on 16 vCPUs (Intel Xeon).", "Together these used 18 vCPU-minutes."]}}